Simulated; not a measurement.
{"formula": "MgGeSb2", "space_group": "I-42d", "property": "point defect", "of": {"defect": "C on Sb's site"}, "method": {"name": "r²SCAN+rVV10 supercell at one k-point, searched from several starting structures in PBEsol, corrected for its size, and set against HSE06's band edges", "program": "VASP 6.6.1, with our DFT code for the band edges and the permittivity, and pydefect 0.10.1 for the correction", "known_error": "Twenty-four acceptors' levels were 0.26 eV from measured ones on average, and mostly too deep; formation energies were 0.5 eV off for Schottky and Frenkel pairs, nearly all in halides, and a like calculation of neutral oxygen vacancies was 0.8 eV off."}, "notes": ["Charges from +1 to −1 were calculated, in a supercell of 48 atoms whose images lie 11.8 Å apart. There, at one mean-value k-point, away from Γ, VASP relaxed nine defect structures with PBEsol, and then, with r²SCAN+rVV10, the best at each charge that the defect held. A relaxation stops, often at its first step in the second functional, once it is predicted to gain under 4 meV more in the first or 8 meV in the second, and that gain is counted. One that runs out of steps may have up to 50 meV left. The size correction (after Kumagai and Oba) uses a static permittivity of 14.1 to 14.9 by axis.", "Only the nearest neighbours are listed, so longer bonds may be left out.", "The remaining notes are on the crystal's structure and ground state.", "Without spin–orbit coupling, a narrow gap in r²SCAN+rVV10 of a compound of Sb, Te, Hg or Tl can be too wide as well as too narrow.", "With spin–orbit coupling a gap in r²SCAN+rVV10 is usually too narrow, so it needn't be nearer the real one than the gap without."], "caution": "Some of these results are doubtful; see the notes after them.", "values": {"host_band_gap_eV": 1.0, "stable_charges": [0, -1], "transition_levels": [{"charges": "0/-1", "above_valence_band_eV": 0.02, "below_conduction_band_eV": 0.98, "kind": "shallow acceptor"}], "formation_energy_with_fermi_level_at_valence_band_top_eV": {"0": 2.77, "-1": 2.79}, "formation_energy_with_fermi_level_in_mid_gap_eV": 2.29, "growth_for_these_energies": {"favours_the_defect": "most", "chemical_potentials_from_elements_at_0_K_eV": {"C": 0.0, "Sb": 0.0}, "in_equilibrium_with": ["the phases into which the crystal would decompose, in its place", "elemental C", "elemental Sb"]}}, "structure": {"cell": {"a": 6.41, "c": 12.089}, "sites": [["Mg", "4a", 0, 0, 0], ["Ge", "4b", 0, 0, 0.5], ["Sb", "8d", 0.2717, 0.25, 0.125]], "relaxed_in": "r²SCAN+rVV10", "starting_structure": "a calculated one from the Alexandria database"}, "ground_state": {"method": "r²SCAN+rVV10", "program": "our DFT code", "energy_above_hull_meV_per_atom": 94, "magnetic_order": "none"}, "notes_on_the_results": {"notes": ["Aligned by the mean electrostatic potential, HSE06's valence-band top lies 0.16 eV below r²SCAN+rVV10's, and its conduction-band bottom 0.11 eV above r²SCAN+rVV10's, whose gap is 0.73 eV with the supercell's settings. These values leave out spin–orbit coupling, which narrows the ground state's gap by 0.16 eV. Unless it is said below, a deep level stays put while those edges move, so its depth changes by that edge's shift.", "The level (0/−1) is shallow: no deeper state of its hole was found by a search that began in PBEsol, and a hydrogen-like model with a calculated band mass of 0.28 free-electron masses binds it by roughly 0.018 eV.", "At a charge of −1, it has 2 Ge at 1.99 Å and 2 Mg at 2.21 Å, where Sb had 2 Ge at 2.64 Å and 2 Mg at 2.81 Å, and 2 Mg atoms have moved 0.7 Å towards the defect's site.", "These energies put the crystal 94 meV per atom above its competing phases of other formulas, so it is taken as level with them, which narrows the chemical potentials' range or fixes them.", "These numbers aren't settled, and are only for information. With the Fermi level at the valence-band top, the formation energy came out at 4.64 eV at a charge of +1.", "No growth is in equilibrium with so unstable a crystal. Its own atoms' chemical potentials are on average 0.09 eV higher than those that are used, and one element's may be many times that, which would shift the formation energies, but not the levels."]}, "run_times": {"this_property": ["Our DFT code, r²SCAN single point, 2 runs (8 atoms): 8 s (36 k-points) and 11 s (147 k-points) on 4 vCPUs (AMD EPYC).", "Our DFT code, r²SCAN single point with band energies, 2 runs (8 atoms, 5×5×5 k-mesh): 9 s (bands at 7 k-points) and 21 s (bands at 61 k-points) on 4 vCPUs (AMD EPYC).", "Our DFT code, HSE06 single point with band energies (8 atoms, 75 k-points, bands at 3 k-points): 64 s on 16 vCPUs (AMD EPYC).", "Our DFT code, r²SCAN single point with band energies (8 atoms, 75 k-points, bands at 4 k-points): 7 s on 4 vCPUs (AMD EPYC).", "Our DFT code, r²SCAN DFPT Γ-point phonons, permittivity and Born charges with their ground state (8 atoms, 147 k-points, further k-points of its own for the field's response): 59 s on 16 vCPUs (AMD EPYC).", "pydefect, finite-size charge corrections, 8 runs: 2 to 3 s each on 4 vCPUs, summing to 20 s.", "Its runs, timed or not, include those on the perfect crystal, and any on an element, but not those behind its hull of competing phases."]}}